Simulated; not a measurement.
{"material": "amorphous Ge₃₅Te₃₄S₃₁", "nominal_atomic_percent": {"Ge": 35.0, "S": 31.0, "Te": 34.0}, "how_its_cells_were_made": "A learned potential (a NEP) cooled 6 melts of about 100 atoms (starting temperature 1200 K) at 0.7 K/ps, under 0.3 GPa, and another, PET-MAD, annealed them. VASP, in r²SCAN+rVV10 without spin, then relaxed each glass's atoms and volume at 0 K. The melts were cooled under a load, which was chosen to bring six trial glasses near their measured densities. So fast a quench leaves more disorder than a real glass has, and the composition may really crystallise or unmix.", "cell": "Number 6 of 6. One cell's values scatter about the glass's.", "atoms_in_the_cell": {"Ge": 35, "S": 31, "Te": 34}, "structure": {"method": "A learned potential's quench, last relaxed in r²SCAN+rVV10 by our DFT code.", "cubic_cell_side_angstrom": 14.366, "positions_angstrom": {"Ge": [[11.95, 0.85, 10.78], [6.82, 2.92, 10.44], [12.92, 14.0, 0.6], [9.6, 1.43, 2.88], [2.03, 7.99, 12.95], [3.26, 3.0, 10.34], [13.01, 3.46, 3.69], [7.28, 4.09, 3.61], [4.32, 3.16, 7.33], [10.47, 3.93, 9.46], [6.34, 7.02, 5.15], [14.05, 3.46, 10.22], [5.52, 13.68, 8.78], [13.86, 12.41, 3.75], [1.6, 12.9, 8.29], [1.44, 11.1, 1.04], [4.13, 13.78, 10.82], [9.62, 14.36, 13.3], [10.59, 13.75, 3.87], [11.38, 7.6, 9.13], [5.75, 10.25, 3.4], [8.78, 11.42, 4.99], [9.31, 9.35, 6.25], [1.06, 2.49, 3.29], [12.97, 12.5, 7.41], [5.45, 10.66, 10.67], [9.87, 3.45, 1.44], [13.29, 5.69, 6.47], [7.15, 1.72, 14.03], [2.28, 13.26, 1.94], [3.78, 4.28, 3.62], [12.18, 12.12, 12.22], [9.75, 9.74, 11.79], [13.29, 8.84, 14.06], [11.95, 9.44, 3.53]], "S": [[9.62, 13.33, 5.86], [10.43, 12.3, 13.6], [1.58, 4.31, 11.07], [10.84, 1.75, 9.04], [8.33, 4.41, 9.29], [0.23, 11.15, 8.42], [7.15, 4.99, 5.64], [12.76, 14.3, 4.07], [10.56, 8.13, 4.89], [9.09, 5.1, 2.77], [0.22, 14.21, 7.16], [2.86, 1.76, 8.56], [8.6, 0.17, 0.94], [14.12, 1.3, 10.77], [11.33, 1.39, 12.87], [11.57, 13.07, 10.27], [7.89, 0.45, 12.09], [1.56, 13.19, 4.08], [1.95, 4.36, 2.32], [1.99, 13.25, 10.47], [13.44, 5.6, 4.25], [8.77, 3.51, 13.93], [5.55, 4.48, 2.24], [13.58, 11.74, 1.6], [6.62, 11.87, 4.74], [12.31, 9.92, 11.93], [14.35, 7.07, 13.02], [13.92, 13.21, 13.01], [13.2, 10.85, 5.14], [4.92, 4.31, 9.55], [4.98, 12.26, 12.22]], "Te": [[3.3, 9.82, 9.38], [1.82, 9.06, 2.66], [10.72, 10.01, 8.33], [6.94, 7.09, 13.44], [3.27, 7.42, 10.69], [7.29, 11.85, 9.21], [4.09, 1.55, 12.32], [7.03, 8.43, 7.21], [13.98, 7.44, 9.6], [2.24, 5.05, 7.04], [4.83, 13.66, 1.82], [4.77, 5.32, 13.13], [9.85, 7.1, 11.14], [10.03, 11.41, 2.67], [3.87, 12.77, 6.97], [9.39, 9.04, 0.06], [12.06, 4.77, 11.38], [7.32, 1.56, 4.09], [10.75, 5.65, 7.32], [3.29, 1.92, 4.69], [7.2, 8.15, 2.96], [6.92, 8.5, 11.07], [14.3, 3.45, 7.52], [1.72, 10.58, 12.9], [11.04, 2.64, 5.1], [3.73, 6.57, 4.99], [6.9, 1.39, 8.18], [1.0, 1.01, 0.96], [3.44, 10.13, 4.63], [3.44, 7.0, 0.53], [14.26, 8.05, 6.96], [5.42, 11.12, 0.99], [12.45, 3.72, 1.14], [11.31, 7.13, 0.42]]}}, "density": {"method": "The volume that VASP's r²SCAN+rVV10 gave after the learned potential's quench.", "known_error": "It was about 4% under the measured density in 32 chalcogenide glasses and films.", "g_per_cm3": 4.41}, "thermal_conductivity": {"method": "Calculated by the harmonic theory of Allen and Feldman, in r²SCAN+rVV10 without spin, by our plane-wave PAW DFT code. That relaxed the cell's atoms again at its volume, to 0.003 eV/Å, and found its force constants by perturbation theory, at 300 eV and Γ. They were interpolated to 4×4×4 wavevectors, with the long-ranged forces of the Born charges. A mode's diffusivity sums its couplings to the others by the heat flux, and we gave that sum's delta function a Gaussian's standard deviation of 0.44 meV, which is four spacings of the lower half of the modes. The modes have Bose–Einstein statistics, and the structure is frozen at every temperature. Anharmonicity, the long free paths of sound waves, any electrons' heat and a film's interfaces are left out.", "known_error": "It usually reads low, and it failed its check on changes. For about 35 chalcogenide glasses and films at room temperature, it gave a median of about 0.75 of the measured value, and 0.6 to 1.15 for eight in ten. Most bulk selenides read about 0.7, as did Ge₂Sb₂Te₅, the best-measured film, while one laboratory's films and two Te-rich glasses mostly read high. It followed the changes among bulk Ge–Ga–Se glasses, but among like tellurides it did worse than assuming none. Other temperatures are unchecked, and many such glasses soften or crystallise below 600 K.", "at_300_k_w_per_m_k": 0.141, "along_x_y_and_z_at_300_k_w_per_m_k": [0.168, 0.146, 0.109], "by_temperature_w_per_m_k": {"100 K": 0.126, "150 K": 0.134, "200 K": 0.138, "250 K": 0.14, "300 K": 0.141, "400 K": 0.142, "500 K": 0.143, "600 K": 0.143}}, "dielectric_response": {"method": "Perturbation theory in r²SCAN+rVV10 by our DFT code, on one shifted k-point, with the ions' part from the harmonic modes at Γ. One soft mode can dominate that part in a cell.", "known_error": "These weren't checked against measurements, and defect levels in a quenched cell's gap can inflate them. In 99 chalcogenide cells the electronic constant was a median 6% above that of a method in VASP, and the static one 9%. In this cell, the program warned that the k-points may be too few for this response.", "electronic_dielectric_constant": 10.6, "static_dielectric_constant": 17.7, "mean_born_charges_e": {"Ge": 2.32, "S": -1.9, "Te": -0.65}}, "run_times": ["r²SCAN+rVV10 relaxation, perturbation theory with a field and Allen–Feldman sums in our DFT code (100 atoms): 894 s on 16 vCPUs (AMD EPYC)."]}